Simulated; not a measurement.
{"formula": "TlBiCoCl6", "space_group": "P312", "property": "magnetic ground state among collinear orders", "method": {"name": "r²SCAN+U+rVV10 (U = 2.3 eV on Co)", "program": "dft", "known_error": "On oxides and halides with a U in our tests, it told rightly whether a magnet has a net moment or is an antiferromagnet in 158 of 184, missed measured ordered moments by 0.3 μB on average, and gave an order to 10 of 11 that really have none. Its competing phases and elements may have used any of our builds. Put on one zero, their energies agreed within 0.13 meV per atom in nine of ten, but about one magnetic run in fifty ended in another state."}, "notes": ["The moments are spins alone, and a site's is that within a sphere whose radius is about 0.4 of its atom's shortest bond.", "The values with spin–orbit coupling rest on a further run, with no atom moved and the spins started along c. All the others leave it out.", "In our tests on five chlorides and bromides, the gap in r²SCAN with a U was up to 1.5 eV too narrow.", "With spin–orbit coupling a gap in r²SCAN+U+rVV10 is usually too narrow, so it needn't be nearer the real one than the gap without."], "caution": "Some of these results are doubtful; see the notes after them.", "structure": {"cell": {"a": 6.744, "c": 6.77}, "sites": [["Tl", "1a", 0, 0, 0], ["Bi", "1d", "1/3", "2/3", 0.5], ["Co", "1f", "2/3", "1/3", 0.5], ["Cl", "6l", 0.3811, 0.0285, 0.2858]], "relaxed_in": "r²SCAN+U+rVV10 (U = 2.3 eV on Co)", "starting_structure": "a calculated one from the Alexandria database"}, "values": {"magnetic_order": "ferromagnetic", "kind_of_order_is_decided_in_this_method": false, "net_moment_μB_per_formula_unit": 3.0, "magnetisation_T": 0.13, "site_moments_μB": {"Co": 2.69, "Cl": 0.03}, "with_spin_orbit": {"sizes_of_spin_moments_μB": {"Co": 2.68}, "net_spin_moment_μB_per_formula_unit": 3.0}, "without_it_on_the_same_k_points": {"sizes_of_spin_moments_μB": {"Co": 2.69}, "net_spin_moment_μB_per_formula_unit": 3.0}, "list_of_orders": [{"order": "spins opposed in 2/3 of the Co–Co pairs at 6.74 Å and all at 6.77 Å", "energy_meV_per_magnetic_atom": -0.2}, {"order": "spins opposed in none of the Co–Co pairs at 6.74 Å and all at 6.77 Å", "energy_meV_per_magnetic_atom": -0.2}, {"order": "spins opposed in 2/3 of the Co–Co pairs at 6.74 Å and none at 6.77 Å", "energy_meV_per_magnetic_atom": -0.2}, {"order": "parallel spins", "energy_meV_per_magnetic_atom": 0}]}, "ground_state": {"method": "r²SCAN+U+rVV10", "program": "dft", "energy_above_hull_meV_per_atom": 48}, "notes_on_the_results": {"notes": ["By their coarse meshes of k-points, the list's energies can be several meV off.", "The lowest orders that were compared lie within 1 meV per magnetic atom of each other, so in this method the crystal would order only below about 10 K, if at all, unless other pairs of spins couple more strongly.", "The magnetic order is undecided, since the lowest states are too close to rank with confidence. One of them has opposed spins and no net moment, and the values are for another.", "No state is clearly lower than this one, of those found from five collinear starts. The list's distances and energies, per Co, are from rougher runs with fewer k-points, on the structure relaxed from parallel spins. With the full k-points, and relaxed only where that promised a gain, the best other state lies 0.3 meV per Co lower. That is so slight that parallel spins are shown by convention. The gap depends on the order: in r²SCAN+U+rVV10 and on the same k-points, another state, with opposed spins and no net moment, has a gap that is 0.09 eV wider. The list leaves out the state without moments, which lies at +2549.", "The electrons with a U may settle in several states, and this is the lowest that a search found in this cell."]}}